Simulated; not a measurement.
{"material": "amorphous SiO₂/largely crystalline HfO₂ with an oxide layer of 75% Ta and 25% Ca", "family": "dipole layers between amorphous silica and largely crystalline hafnia", "design": {"dopant": "Ca", "codopant": "Ta", "share": 75}, "added_cations_1e14_per_cm2": {"Ca": 1.81, "Ta": 5.44}, "method": "Learned potentials made this structure. NEP89 quenched the two films, and PET-MAD relaxed them, and then, with every mass set to 25 u, melted the middle of the stack at 5000 K, held it at 3200 K for 4.5 ps, cooled it to 1400 K in 9 ps and then to 100 K, and relaxed it. r²SCAN at 500 eV (PAW, Γ point, dipole correction) then relaxed it for up to 12 steps, towards 0.12 eV/Å. Atoms tagged 0 stayed where the potentials put them, and those tagged 2 moved as one body. The undoped stacks' and crystalline oxides' values were calculated beforehand in the DFT code, with the same PAW files. A threshold shift is the vacuum step of a blank, which is the same stack with a layer of HfO₂, less this stack's.", "check_against_measurements": "This method missed its check: for six elements, differences between mean shifts were 0.32 V off, where 0.25 was allowed and predicting no change gives 0.44. That supports a large change's direction, and not its size. The other quantities are unchecked. No measured shift was compared for Ca.", "limits": "There is no silicon channel, gate metal or fixed charge, and the layer was put at the interface by hand. The potentials have no explicit long-range electrostatics. PET-MAD's energies favour large dipoles more than r²SCAN's do, so it probably exaggerates differences between layers. The slab's free faces can set its gap. The melt's height is fixed by an assumed volume for each oxide, which the added thickness mostly repeats.", "note": "This is one small glass. Its step scatters from glass to glass by 0.6 to 1.2 V, depending on the layer, so only the mean of many is a prediction. A state's shares are as the DFT code divides it among the atoms, and another division would give other shares.", "zero_of_the_shifts": "The blank only adds HfO₂ to HfO₂, which should shift nothing, yet its vacuum step lies 0.26 ± 0.05 V from that of the stack with no layer, for an unknown cause. So the zero of these shifts is unsure by about that much, and those from the blank were mostly more negative than the measured ones.", "threshold_shift_of_all_cells_V": {"mean": -0.268, "standard_error": 0.07, "cells": 128, "mean_from_the_stack_with_no_layer": -0.003}, "r2SCAN": {"vacuum_step_hafnia_less_silica_eV": -1.581, "slab_gap_eV": 3.566, "highest_filled_state_shares": {"O": 0.94, "Si": 0.04, "Hf": 0.0, "Ca": 0.01, "Ta": 0.0}, "lowest_empty_state_shares": {"O": 0.36, "Si": 0.0, "Hf": 0.13, "Ca": 0.0, "Ta": 0.51}, "threshold_shift_V": -0.099, "largest_force_left_eV_per_angstrom": 0.118, "dopants": {"Ca": {"effective_coordination_number": 5.18, "oxygen_bond_angstrom": 2.428, "share_of_its_oxygens_on_Si": 0.5, "share_of_its_oxygens_on_Hf": 0.33}, "Ta": {"effective_coordination_number": 5.21, "oxygen_bond_angstrom": 1.95, "share_of_its_oxygens_on_Si": 0.22, "share_of_its_oxygens_on_Hf": 0.63}}, "Si_O_Si_bridges": 44, "oxygens_on_one_Si": 8, "O_O_bonds": 0}, "structure_from_the_learned_potentials": {"cell_angstrom": [10.5, 10.5, 29.0], "elements": "O O Si O O Si O Si Si O O O Si O O O O O O O O O O Si O O O O O Si Si O Si Si O O O O Si O O O O Si Si O Si Si Si O O Si Si O Si O O O Si O O O Si O Si O O Si O O O Si O O Hf O O O Hf O Hf O O O O O O Hf O O Hf O O O O O Hf O Hf O Hf O Hf O Hf Hf O Hf Hf Hf O Hf O O Hf O O Hf O Hf O Hf O O O O O O O O Hf Hf O Hf O O O O Hf O Hf O O O Ca O O Ta O O O Ta O O Ta Ta O O O Ta O Ca Ta O O O O O O", "tags": "1011100100000111101111000110011001011110001000101000001011010010000110101212212112111221121111211222112222122221212121221122122111121112222112121111111111111111111111111", "positions_angstrom": [[6.952, 8.537, 11.297], [4.267, 9.809, 8.611], [1.659, 1.116, 11.182], [0.582, 4.001, 11.467], [1.95, 0.833, 12.744], [1.011, 0.326, 6.564], [6.202, 9.382, 6.69], [8.997, 1.386, 10.408], [4.406, 6.244, 7.032], [1.91, 1.123, 5.462], [3.037, 5.492, 7.423], [6.726, 3.792, 5.003], [10.164, 8.204, 6.451], [0.643, 6.169, 10.172], [6.885, 0.867, 15.79], [2.292, 3.2, 13.848], [9.863, 0.539, 16.694], [7.624, 4.59, 7.421], [2.303, 8.07, 9.426], [6.193, 8.951, 13.955], [2.761, 0.434, 20.206], [2.248, 10.315, 10.437], [8.337, 10.475, 7.681], [10.288, 6.881, 8.992], [7.386, 8.302, 8.729], [1.969, 4.124, 9.182], [8.527, 10.325, 10.348], [5.408, 3.419, 7.284], [9.9, 5.67, 7.986], [6.039, 5.278, 13.426], [6.715, 8.01, 12.827], [10.489, 1.35, 7.269], [3.357, 1.663, 5.989], [2.055, 3.902, 10.767], [8.288, 2.269, 6.349], [0.163, 6.453, 12.614], [2.953, 4.814, 11.797], [6.996, 3.385, 15.75], [8.054, 8.75, 10.164], [9.252, 4.658, 5.499], [2.946, 2.609, 7.27], [0.332, 9.541, 5.838], [4.105, 7.615, 16.368], [2.288, 4.052, 7.598], [7.985, 3.82, 6.031], [8.599, 2.178, 8.985], [7.614, 3.916, 11.131], [4.647, 9.438, 7.07], [2.686, 9.545, 9.028], [0.233, 6.815, 5.816], [1.908, 10.267, 7.788], [6.268, 4.406, 8.274], [8.918, 1.454, 7.587], [4.84, 5.424, 5.666], [2.594, 1.606, 14.042], [10.433, 8.205, 8.065], [2.59, 5.723, 14.383], [6.62, 4.008, 9.819], [7.622, 9.087, 7.344], [9.363, 7.739, 10.197], [4.16, 0.255, 6.217], [5.475, 5.844, 8.241], [10.313, 5.42, 11.412], [4.175, 7.852, 6.823], [10.364, 5.351, 6.454], [8.543, 8.26, 6.291], [1.026, 4.237, 6.597], [3.12, 4.525, 13.416], [8.27, 7.526, 13.22], [4.233, 2.712, 5.073], [8.214, 2.412, 11.388], [5.255, 3.833, 5.688], [1.731, 0.813, 15.182], [6.637, 0.45, 23.937], [6.946, 2.158, 19.875], [6.64, 3.949, 23.947], [1.386, 0.447, 23.938], [9.232, 8.952, 15.319], [2.681, 9.19, 23.568], [2.795, 7.353, 20.023], [6.744, 5.59, 19.816], [9.407, 2.197, 22.178], [8.153, 0.454, 20.136], [1.103, 7.761, 15.631], [5.577, 0.409, 20.287], [9.079, 7.449, 23.99], [6.685, 5.696, 21.985], [4.321, 3.779, 18.465], [8.097, 3.843, 20.198], [6.682, 9.199, 21.98], [1.464, 5.769, 19.79], [0.252, 0.379, 20.314], [2.756, 4.154, 19.769], [5.547, 7.467, 20.303], [6.686, 2.206, 21.983], [10.35, 5.727, 18.426], [9.465, 3.847, 18.683], [1.434, 5.693, 21.985], [2.684, 2.193, 23.571], [6.638, 7.45, 23.939], [6.908, 9.17, 19.854], [0.218, 2.143, 18.574], [7.933, 9.196, 23.564], [4.154, 9.192, 22.178], [0.02, 0.447, 22.464], [7.934, 2.195, 23.568], [2.577, 2.383, 10.847], [7.934, 5.696, 23.57], [2.683, 5.691, 23.573], [0.019, 7.446, 22.464], [3.827, 7.443, 23.995], [4.202, 0.402, 18.661], [3.832, 3.942, 23.997], [9.392, 3.808, 16.535], [5.268, 7.444, 22.468], [0.248, 7.488, 20.291], [4.156, 5.694, 22.185], [8.498, 2.017, 15.997], [1.386, 7.443, 23.94], [0.023, 3.947, 22.468], [3.078, 2.111, 18.421], [1.676, 9.173, 19.89], [9.078, 0.444, 23.989], [9.405, 9.197, 22.172], [5.53, 3.874, 20.286], [3.826, 0.438, 23.991], [1.436, 2.203, 21.984], [5.178, 5.699, 18.456], [0.312, 3.996, 20.328], [5.642, 2.174, 18.328], [4.234, 7.538, 18.569], [5.273, 3.946, 22.472], [3.029, 9.233, 18.362], [1.732, 2.256, 19.896], [5.598, 9.124, 18.318], [4.159, 2.196, 22.184], [1.432, 9.194, 21.981], [9.082, 3.944, 23.991], [5.268, 0.444, 22.465], [8.008, 7.311, 19.801], [9.408, 7.595, 18.416], [1.389, 3.946, 23.946], [4.418, 0.602, 16.659], [9.406, 5.696, 22.181], [6.782, 9.049, 16.057], [2.471, 6.053, 17.77], [9.511, 5.897, 15.096], [9.845, 7.505, 14.178], [7.672, 4.874, 18.078], [0.09, 1.296, 10.775], [4.343, 3.543, 16.469], [0.018, 10.42, 14.899], [9.477, 1.275, 14.282], [6.893, 4.246, 12.524], [8.012, 5.229, 16.152], [2.555, 6.717, 16.001], [0.224, 9.242, 18.411], [8.098, 7.025, 16.936], [8.302, 1.979, 18.176], [5.252, 1.998, 15.814], [0.387, 9.128, 13.431], [1.305, 8.193, 11.398], [9.58, 0.406, 18.722], [6.734, 5.737, 14.822], [5.803, 6.652, 12.616], [8.267, 9.413, 18.26], [4.213, 1.592, 14.246], [4.691, 4.445, 13.722], [8.791, 5.056, 11.01]]}, "structure_after_r2SCAN": {"cell_angstrom": [10.5, 10.5, 29.0], "elements": "O O Si O O Si O Si Si O O O Si O O O O O O O O O O Si O O O O O Si Si O Si Si O O O O Si O O O O Si Si O Si Si Si O O Si Si O Si O O O Si O O O Si O Si O O Si O O O Si O O Hf O O O Hf O Hf O O O O O O Hf O O Hf O O O O O Hf O Hf O Hf O Hf O Hf Hf O Hf Hf Hf O Hf O O Hf O O Hf O Hf O Hf O O O O O O O O Hf Hf O Hf O O O O Hf O Hf O O O Ca O O Ta O O O Ta O O Ta Ta O O O Ta O Ca Ta O O O O O O", "tags": "1011100100000111101111000110011001011110001000101000001011010010000110101212212112111221121111211222112222122221212121221122122111121112222112121111111111111111111111111", "positions_angstrom": [[6.893, 8.295, 11.28], [4.267, 9.809, 8.611], [1.531, 0.909, 11.125], [0.397, 3.805, 11.303], [1.734, 0.507, 12.671], [1.011, 0.326, 6.564], [6.202, 9.382, 6.69], [8.897, 1.298, 10.386], [4.406, 6.244, 7.032], [1.91, 1.123, 5.462], [3.037, 5.492, 7.423], [6.726, 3.792, 5.003], [10.164, 8.204, 6.451], [0.577, 6.095, 10.186], [6.505, 0.374, 15.851], [2.062, 2.849, 13.741], [9.482, 0.07, 16.655], [7.624, 4.59, 7.421], [2.282, 7.957, 9.344], [6.052, 8.642, 13.886], [2.315, -0.116, 20.145], [2.191, 10.144, 10.401], [8.337, 10.475, 7.681], [10.288, 6.881, 8.992], [7.386, 8.302, 8.729], [1.949, 4.058, 9.167], [8.33, 10.273, 10.388], [5.408, 3.419, 7.284], [9.9, 5.67, 7.986], [5.798, 5.001, 13.362], [6.572, 7.693, 12.763], [10.489, 1.35, 7.269], [3.357, 1.663, 5.989], [1.912, 3.71, 10.714], [8.288, 2.269, 6.349], [0.066, 6.177, 12.624], [2.747, 4.612, 11.785], [6.632, 2.928, 15.686], [8.0, 8.673, 10.19], [9.252, 4.658, 5.499], [2.946, 2.609, 7.27], [0.332, 9.541, 5.838], [3.69, 7.088, 16.389], [2.288, 4.052, 7.598], [7.985, 3.82, 6.031], [8.599, 2.178, 8.985], [7.526, 3.813, 11.107], [4.647, 9.438, 7.07], [2.674, 9.449, 8.985], [0.233, 6.815, 5.816], [1.908, 10.267, 7.788], [6.268, 4.406, 8.274], [8.918, 1.454, 7.587], [4.84, 5.424, 5.666], [2.3, 1.254, 14.009], [10.433, 8.205, 8.065], [2.36, 5.315, 14.356], [6.54, 3.927, 9.801], [7.622, 9.087, 7.344], [9.36, 7.726, 10.198], [4.16, 0.255, 6.217], [5.475, 5.844, 8.241], [10.205, 5.265, 11.34], [4.175, 7.852, 6.823], [10.364, 5.351, 6.454], [8.543, 8.26, 6.291], [1.026, 4.237, 6.597], [2.915, 4.17, 13.361], [8.065, 7.082, 13.162], [4.233, 2.712, 5.073], [8.146, 2.324, 11.375], [5.255, 3.833, 5.688], [1.362, 0.518, 15.118], [6.19, -0.111, 23.879], [6.498, 1.625, 19.799], [6.193, 3.388, 23.889], [0.938, -0.113, 23.879], [8.939, 8.503, 15.259], [2.234, 8.629, 23.51], [2.361, 6.8, 19.986], [6.344, 5.039, 19.758], [8.96, 1.636, 22.12], [7.713, -0.071, 20.076], [0.708, 7.18, 15.694], [5.137, -0.116, 20.209], [8.631, 6.888, 23.931], [6.238, 5.135, 21.927], [3.861, 3.276, 18.423], [7.653, 3.306, 20.134], [6.234, 8.638, 21.922], [1.05, 5.206, 19.754], [-0.196, -0.176, 20.264], [2.326, 3.594, 19.779], [5.117, 6.931, 20.26], [6.239, 1.645, 21.925], [9.966, 5.188, 18.38], [9.05, 3.315, 18.631], [0.986, 5.133, 21.927], [2.236, 1.632, 23.513], [6.19, 6.89, 23.88], [6.489, 8.633, 19.796], [-0.196, 1.604, 18.534], [7.486, 8.635, 23.506], [3.706, 8.631, 22.12], [-0.428, -0.114, 22.406], [7.487, 1.634, 23.51], [2.432, 2.195, 10.82], [7.487, 5.135, 23.512], [2.235, 5.13, 23.515], [-0.428, 6.885, 22.406], [3.38, 6.882, 23.937], [3.757, -0.152, 18.595], [3.384, 3.381, 23.939], [9.04, 3.293, 16.495], [4.82, 6.883, 22.409], [-0.188, 6.946, 20.235], [3.709, 5.133, 22.126], [8.105, 1.537, 15.932], [0.938, 6.882, 23.882], [-0.425, 3.386, 22.41], [2.666, 1.582, 18.393], [1.242, 8.623, 19.84], [8.631, -0.117, 23.93], [8.958, 8.637, 22.114], [5.09, 3.308, 20.213], [3.379, -0.123, 23.933], [0.989, 1.642, 21.926], [4.792, 5.164, 18.415], [-0.131, 3.443, 20.278], [5.224, 1.678, 18.202], [3.832, 6.99, 18.562], [4.826, 3.385, 22.413], [2.61, 8.672, 18.331], [1.304, 1.71, 19.854], [5.186, 8.58, 18.268], [3.711, 1.635, 22.126], [0.985, 8.633, 21.923], [8.634, 3.384, 23.933], [4.82, -0.117, 22.407], [7.569, 6.772, 19.727], [9.028, 7.063, 18.392], [0.942, 3.385, 23.888], [3.97, 0.077, 16.609], [8.959, 5.135, 22.123], [6.489, 8.535, 16.02], [2.119, 5.405, 17.776], [9.169, 5.377, 14.974], [9.614, 7.05, 14.186], [7.304, 4.407, 18.009], [-0.017, 1.105, 10.7], [3.911, 3.066, 16.425], [-0.309, 10.021, 14.872], [9.089, 0.817, 14.224], [6.79, 4.072, 12.502], [7.687, 4.748, 16.077], [2.177, 6.147, 16.031], [-0.182, 8.719, 18.346], [7.818, 6.538, 16.851], [7.885, 1.477, 18.13], [4.882, 1.502, 15.883], [0.192, 8.733, 13.49], [1.407, 7.972, 11.461], [9.152, -0.118, 18.669], [6.388, 5.388, 14.825], [5.569, 6.387, 12.559], [7.861, 8.876, 18.215], [3.905, 1.172, 14.258], [4.495, 4.074, 13.587], [8.668, 4.977, 10.95]]}, "run_times": ["melt and quench of 2 cells with the learned potential PET-MAD, 64 runs (169 atoms): 2,121 to 4,996 s each on 4 vCPUs (AMD EPYC, Intel Xeon).", "r²SCAN relaxation, 128 runs (169 atoms): 104 to 1,045 s each on 16 vCPUs (AMD EPYC, Intel Xeon).", "HSE06 single point, 4 runs (169 atoms): 406 to 755 s each on 16 vCPUs (AMD EPYC)."]}